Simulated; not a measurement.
{"formula": "C7H5CuN3O2", "space_group": "Pnma", "property": "band gap", "method": {"name": "HSE06, without phonons or spin–orbit coupling", "program": "dft", "known_error": "In our tests on nine magnetic oxides of copper, HSE06's gap was always wider than the measured one, by 1.4 eV on average."}, "notes": ["The least direct gap is taken within one spin.", "Excitations within a partly filled d shell can absorb light far below this gap.", "Coordinates of k are in the reciprocal axes of the conventional cell.", "The remaining notes are on the crystal's structure and ground state.", "r²SCAN makes azides too stable beside N₂. So an azide can seem stable though the real one would release energy by giving off N₂.", "r²SCAN+rVV10 can choose the wrong magnetic order, or give one to a crystal that really has none."], "caution": "The crystal's structure or ground state is in some doubt; see the notes after the results.", "values": {"band_gap_eV": 3.37, "gap_type": "between opposite spins", "valence_top_at": "Γ", "conduction_bottom_at": "zone-boundary point k = (0.5, 0, 0)", "least_direct_gap_eV": 3.5, "least_direct_gap_at": "Γ", "sizes_of_the_largest_moments_within_atomic_spheres_μB": {"Cu": 0.71}}, "structure": {"cell": {"a": 6.586, "b": 7.018, "c": 16.054}, "sites": [["Cu", "4a", 0, 0, 0], ["C", "4c", 0.0288, 0.25, 0.3944], ["C", "4c", 0.3249, 0.25, 0.0651], ["C", "4c", 0.4022, 0.25, 0.3129], ["C", "8d", 0.1222, 0.0779, 0.3736], ["C", "8d", 0.1917, 0.5781, 0.8328], ["O", "8d", 0.2471, 0.0889, 0.0505], ["N", "4c", 0.2544, 0.25, 0.6759], ["N", "4c", 0.3447, 0.25, 0.6152], ["N", "4c", 0.4465, 0.25, 0.5523], ["H", "4c", 0.5474, 0.25, 0.2813], ["H", "8d", 0.0467, 0.5547, 0.3884], ["H", "8d", 0.1229, 0.055, 0.8137]], "relaxed_in": "r²SCAN+rVV10", "starting_structure": "a measured one from the Crystallography Open Database"}, "ground_state": {"method": "r²SCAN+rVV10", "program": "dft", "energy_above_hull_meV_per_atom": 318, "band_gap_eV": 1.37, "magnetic_order": "ferromagnetic", "kind_of_order_is_decided_in_this_method": false}, "notes_on_the_results": {"notes": ["The valence top is in the majority spin, and the conduction bottom in the other.", "The remaining notes are on the crystal's structure and ground state.", "Its volume ends 8% smaller than in the measured structure from which it began. The calculation leaves out thermal and zero-point expansion.", "The magnetic order is undecided, since the lowest states are too close to rank with confidence."]}, "run_times": {"this_property": ["HSE06 single point with band energies (72 atoms, 12 k-points, bands at 6 k-points, spin-polarised): 68 s on 32 vCPUs (AMD EPYC)."]}}